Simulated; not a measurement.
{"formula": "C16H20MnN2O18", "space_group": "P-1", "property": "effective masses", "method": {"name": "r²SCAN+U+rVV10 without spin–orbit coupling or phonons, as the bare bands' conductivity masses, averaged over each edge's carriers at 300 K", "program": "The DFT code and BoltzTraP2 26.3.1"}, "notes": ["A carrier's mass is the harmonic mean over directions.", "The distance to the next band is the least at one k-point, among the states within 0.1 eV of the edge.", "A density-of-states mass is that of one band with both spins which would hold as many carriers.", "The moments are held in their order, which a real crystal may have lost at 300 K. Another order, even of nearly the same energy, can halve or double a heavy mass.", "Values are capped at 50 mₑ. A heavier mass is only rough, and the interpolation's noise can make it far too light.", "These masses can depend strongly on the U, and with the same U two codes differed by a quarter in one of our tests. Real carriers in such a crystal may hop as small polarons, which are left out.", "Coordinates of k are in the reciprocal axes of the conventional cell.", "The remaining notes are on the crystal's structure and ground state.", "In our tests on oxides of divalent Mn or Ni, the gap in r²SCAN with a U was mostly too narrow, by up to 1.8 eV.", "r²SCAN+U+rVV10 can choose the wrong magnetic order, or give one to a crystal that really has none."], "caution": "Some of these results are doubtful; see the notes after them.", "values": {"electron_mass_mₑ": 19, "electron_masses_by_direction_mₑ": {"at 13° from the normal to the bc plane": 9.6, "at 16° from b": 26, "at 9° from the normal to the ab plane": "over 50"}, "electron_density_of_states_mass_mₑ": 11, "effective_density_of_conduction_states_at_300_K_per_cm3": 8.9e+20, "conduction_bottom_at": "zone-boundary point k = (0.5, 0, −0.5)", "distance_to_the_next_conduction_band_of_its_spin_eV": 0.01, "distance_to_the_conduction_bottom_of_the_other_spin_eV": 0.01, "hole_mass_mₑ": 25, "hole_masses_by_direction_mₑ": {"along c": 8.4, "at 8° from a": "over 50", "at 2° from the normal to the ac plane": "over 50"}, "hole_density_of_states_mass_mₑ": 10, "effective_density_of_valence_states_at_300_K_per_cm3": 8.3e+20, "valence_top_at": "zone-boundary point k = (0, 0, 0.5)", "distance_to_the_next_valence_band_of_its_spin_eV": 0.33, "distance_to_the_valence_top_of_the_other_spin_eV": 1.61}, "structure": {"cell": {"a": 7.39, "b": 7.689, "c": 10.841, "alpha": 70.93, "beta": 82.58, "gamma": 63.71}, "sites": [["N", "2i", 0.3299, 0.199, 0.2581], ["H", "2i", 0.105, 0.6192, 0.0456], ["H", "2i", 0.0865, 0.263, 0.6584], ["H", "2i", 0.1337, 0.6379, 0.181], ["H", "2i", 0.3123, 0.7147, 0.608], ["H", "2i", 0.3192, 0.1719, 0.8786], ["H", "2i", 0.299, 0.3955, 0.8533], ["H", "2i", 0.3605, 0.2029, 0.4959], ["H", "2i", 0.3855, 0.84, 0.905], ["H", "2i", 0.4242, 0.8426, 0.0427], ["H", "2i", 0.5174, 0.7309, 0.2938], ["Mn", "1a", 0, 0, 0], ["C", "2i", 0.015, 0.7603, 0.678], ["C", "2i", 0.0599, 0.2549, 0.5649], ["C", "2i", 0.0608, 0.7734, 0.8051], ["C", "2i", 0.1295, 0.7211, 0.4654], ["C", "2i", 0.1657, 0.7313, 0.5853], ["C", "2i", 0.1725, 0.2165, 0.3551], ["C", "2i", 0.213, 0.2205, 0.4755], ["C", "2i", 0.2937, 0.6782, 0.3694], ["O", "2i", 0.0228, 0.0533, 0.1786], ["O", "2i", 0.0361, 0.6915, 0.1098], ["O", "2i", 0.1853, 0.6142, 0.882], ["O", "2i", 0.2798, 0.2531, 0.1431], ["O", "2i", 0.3041, 0.5861, 0.2935], ["O", "2i", 0.3232, 0.9085, 0.9705], ["O", "2i", 0.389, 0.259, 0.8424], ["O", "2i", 0.4297, 0.7426, 0.3747], ["O", "2i", 0.4947, 0.8651, 0.706]], "relaxed_in": "r²SCAN+U+rVV10 (U = 1.7 eV on Mn)", "starting_structure": "a measured one from the Crystallography Open Database"}, "ground_state": {"method": "r²SCAN+U+rVV10", "program": "dft", "energy_above_hull_meV_per_atom": 239, "magnetic_order": "ferromagnetic", "kind_of_order_is_decided_in_this_method": false}, "notes_on_the_results": {"notes": ["Electrons, whose edge lies at the zone-boundary point k = (0.5, 0, −0.5): 9.55 mₑ at 13° from the normal to the bc plane, 26.2 at 16° from b and 79 at 9° from the normal to the ab plane, with a harmonic mean of 19.3. Their density-of-states mass, that of one band with both spins which would hold as many carriers as all their valleys do, is 10.8 mₑ. At the edge's own wavevector, the next band of its spin lies 0.23 eV higher. Among the states within 0.1 eV of the edge, that vertical distance falls to about 0.01 eV. The other spin's edge lies about 0.01 eV higher.", "Holes, whose edge lies at the zone-boundary point k = (0, 0, 0.5): 8.42 mₑ along c, 810 at 8° from a and 1300 at 2° from the normal to the ac plane, with a harmonic mean of 24.8. Their density-of-states mass, that of one band with both spins which would hold as many carriers as all their valleys do, is 10.3 mₑ. At the edge's own wavevector, the next band of its spin lies 0.39 eV lower. Among the states within 0.1 eV of the edge, that vertical distance falls to about 0.33 eV. The other spin's edge lies about 1.61 eV lower.", "The gap of these bands, 0.98 eV, is well under HSE06's, 2.05, so their edges may be other states than the real ones, or have other shapes.", "The remaining notes are on the crystal's structure and ground state.", "Its volume ends 6% smaller than in the measured structure from which it began. The calculation leaves out thermal and zero-point expansion.", "The magnetic order is undecided, since the lowest states are too close to rank with confidence. The spins lie 7.4 Å or more apart and hardly couple, so they would be paramagnetic at all but the lowest temperatures."], "on_the_method": {"known_error": "We have no test on magnets or on crystals of molecules or on bands as narrow as its electrons' and holes', whose masses depend strongly on the functional and the U, and whose real carriers often hop as small polarons."}}, "run_times": {"this_property": ["r²SCAN+U+rVV10 single point with band energies, 4 runs (57 atoms, 96 k-points, spin-polarised): from 1.9 min (bands at 215 k-points) to 7.3 min (bands at 320 k-points) on 16 vCPUs (Intel Xeon), summing to 15 min.", "BoltzTraP2, band interpolation and Boltzmann transport (57 atoms, 6 bands, 237 irreducible k-points): 3 s on 4 vCPUs (AMD EPYC).", "Together these used 4.0 vCPU-hours."]}}